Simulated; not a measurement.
{"formula": "GaAlAs2", "space_group": "P-4m2", "property": "point defect", "of": {"defect": "O on As's site"}, "method": {"name": "HSE06 supercell at one k-point, with the atoms relaxed from where r²SCAN left them after a search in PBEsol, and corrected for its size, with r²SCAN's changes of energy in a larger supercell of 96 atoms", "program": "VASP 6.6.1, with our DFT code for the band gap and the permittivities, and pydefect 0.10.1 for the correction", "known_error": "Twenty donors' levels were 0.13 eV from measured ones on average, but the eight deeper than 0.1 eV were 0.3 off and the worst 1.2; those tests had no larger supercell and no relaxation in the hybrid."}, "notes": ["Charges from +1 to −3 were calculated, in a supercell of 48 atoms whose images lie 10.6 Å apart. There, at one mean-value k-point, away from Γ, VASP relaxed 19 defect structures with PBEsol, and then, with r²SCAN, the best at each charge that the defect held. A relaxation stops, often at its first step in the second functional, once it is predicted to gain under 4 meV more in the first or 8 meV in the second, and that gain is counted. One that runs out of steps may have up to 50 meV left. The size correction (after Kumagai and Oba) uses a static permittivity of 11.7 to 11.8 by axis.", "Only the nearest neighbours are listed, so longer bonds may be left out.", "The remaining notes are on the crystal's structure and ground state.", "The gap in r²SCAN is typically 20 to 30% too narrow, by our tests."], "caution": "Some of these results are doubtful; see the notes after them.", "values": {"host_band_gap_eV": 1.84, "stable_charges": [1, -1], "transition_levels": [{"charges": "+1/-1", "above_valence_band_eV": 1.17, "below_conduction_band_eV": 0.67}]}, "structure": {"cell": {"a": 4.013, "c": 5.668}, "sites": [["Ga", "1a", 0, 0, 0], ["Al", "1c", 0.5, 0.5, 0.5], ["As", "2g", 0, 0.5, 0.2507]], "relaxed_in": "r²SCAN", "starting_structure": "an ordered model of a disordered alloy, made by putting other elements into a structure from the Materials Project or the Crystallography Open Database and relaxing it with the learned potential PET-OMat"}, "ground_state": {"method": "r²SCAN", "program": "our DFT code", "energy_above_hull_meV_per_atom": 4, "magnetic_order": "none"}, "notes_on_the_results": {"notes": ["VASP then relaxed the perfect cell and six of the defect's structures in HSE06, on the same lattice. The perfect cell's atoms hardly moved. The valence-band top is the perfect cell's highest level, moved by r²SCAN's step from its k-point to the true top, and the gap of 1.8 eV is HSE06's by our DFT code.", "With r²SCAN, VASP also relaxed the states that are stable or nearly so in a larger supercell, of 96 atoms whose images lie 13.9 Å apart, and corrected them likewise. That changed their energies by +0.08 eV at +1, +0.07 eV at 0, +0.06 eV at −1 and −0.22 eV at −2. HSE06 wasn't run in that cell, and its energies at those charges are given the same changes.", "As the Fermi level rises through the gap, the defect's charge goes from +1 to −1. (+1/−1) lies 1.17 eV above the valence-band top and 0.67 eV below the conduction-band bottom. It takes more than one electron at once (negative U), and there the charge 0 lies 0.19 eV higher.", "Counting from the valence-band top, the study from r²SCAN's energies, in the same gap, has (+1/−1) at 1.07 eV.", "At a charge of +1, it has 2 Al at 1.76 Å, where As had 2 Al at 2.45 Å and 2 Ga at 2.46 Å, and lies 0.7 Å off the site. At a charge of −1, it has 2 Al at 1.74 Å, where As had 2 Al at 2.45 Å and 2 Ga at 2.46 Å, and lies 1.1 Å off the site.", "The defect's own relaxation in HSE06 gained 0.01 eV at +1, 0.01 eV at 0, 0.01 eV at −1, 0.01 eV at −2 and 0.03 eV at −3.", "The following capture's numbers are only for information, and aren't settled, since one of its two states isn't counted as stable. At a charge of −1 the defect can capture a hole from the valence-band top, which frees 0.98 eV. The atoms then move, by 9.4 amu^½ Å in mass-weighted distance, and give 0.86 eV to phonons, so the emission peaks at 0.12 eV. Of that relaxation, 0.03 eV is the correction for the cell's size, mostly for the ions' polarisation beyond it. The motion and its forces are only those within the cell. By the forces that set off that motion, the phonons' mean energy is 14 meV, and so the Huang–Rhys factor is 63. That makes the band 0.26 eV wide at half its height in the cold, and 0.50 eV at 300 K. The two states' parabolas cross 0.00 eV up, which is the classical barrier to capture without light. Any error in HSE06's gap passes into these energies. This capture is at the level (0/−1), 0.98 eV above the valence-band top and 0.86 eV below the conduction-band bottom. That isn't among the levels above, since the state at a charge of 0 misses being stable by 0.19 eV where it comes nearest. In that state, with one unpaired electron and 44% of the atoms' spin on one Ga, it has 2 Al at 1.75 Å, where As had 2 Al at 2.45 Å and 2 Ga at 2.46 Å, and lies 0.8 Å off the site.", "Another form of this crystal is 1 meV per atom lower, so this one may be unstable to a distortion that this supercell can't hold."]}, "run_times": {"this_property": ["Our DFT code, r²SCAN single point (4 atoms, 96 k-points): 5 s on 4 vCPUs (AMD EPYC).", "Our DFT code, HSE06 single point with band energies (4 atoms, 245 k-points, bands at 2 k-points): 21 s on 16 vCPUs (AMD EPYC).", "Our DFT code, r²SCAN single point with band energies (4 atoms, 245 k-points, bands at 4 k-points): 5 s on 4 vCPUs (AMD EPYC).", "Our DFT code, r²SCAN DFPT Γ-point phonons, permittivity and Born charges with their ground state (4 atoms, 150 k-points, 968-point k-mesh for the density and further k-points of its own for the field's response): 52 s on 4 vCPUs (AMD EPYC).", "pydefect, finite-size charge corrections, 32 runs: 2 to 3 s each on 4 vCPUs, summing to 80 s.", "Its runs, timed or not, include those on the perfect crystal, and the semilocal search for the defect's structures."]}}